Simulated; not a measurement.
{"formula": "LiCu3TiS4", "space_group": "P-43m", "property": "relaxed structure and ground state", "method": {"name": "r²SCAN+rVV10", "program": "dft", "in_general": "The crystal is relaxed with density functional theory in a plane-wave PAW code, using r²SCAN+rVV10, with spin. That is r²SCAN, a meta-GGA functional, with the nonlocal rVV10 term for dispersion forces. DFT starts from a learned potential's guess (PET-MAD or PET-OMat) where that lies near the starting structure, and from the starting structure too where the guess goes far. A few collinear magnetic orders are tried wherever a moment survives, and the relaxation keeps the starting symmetry unless such an order lowers it. All this is at 0 K, for perfectly ordered crystals, without zero-point energy, spin–orbit coupling or a Hubbard U."}, "structure": {"cell": {"a": 5.444}, "sites": [["Li", "1a", 0, 0, 0], ["Cu", "3c", 0, 0.5, 0.5], ["Ti", "1b", 0.5, 0.5, 0.5], ["S", "4e", 0.2591, 0.2591, 0.2591]], "relaxed_in": "r²SCAN+rVV10", "starting_structure": "a calculated one, made by putting other elements into a structure from the Materials Project or the Crystallography Open Database and relaxing it with the learned potential PET-OMat", "before_relaxation": {"space_group": "P-43m", "cell": {"a": 5.496}, "sites": [["Li", "1a", 0, 0, 0], ["Cu", "3c", 0, 0.5, 0.5], ["Ti", "1b", 0.5, 0.5, 0.5], ["S", "4e", 0.2599, 0.2599, 0.2599]]}}, "values": {"volume_Å3_per_atom": 17.93, "density_g_per_cm3": 3.85, "formation_energy_eV_per_atom": -0.956, "cohesive_energy_eV_per_atom": 4.43, "band_gap_eV": 1.71, "least_direct_gap_eV": 2.12, "magnetic_order": "none"}, "notes_on_the_results": {"notes": ["Relaxed LiCu₃TiS₄: space group P-43m, 9 atoms in the primitive cell, 17.93 Å³ per atom, 3.85 g/cm³", "Neighbours: Li has 4 S at 2.44 Å [LiS₄ tetrahedron]. Cu has 4 S at 2.33 Å and 2 Ti at 2.72 Å [CuS₄ tetrahedron]. Ti has 4 S at 2.27 Å and 6 Cu at 2.72 Å [TiS₄ tetrahedron]. S has 1 Ti at 2.27 Å, 3 Cu at 2.33 Å and 1 Li at 2.44 Å. The shortest Li–Cu distance is 3.85 Å and Cu–Cu 3.85 Å.", "Formation energy: −0.956 eV per atom, from bcc Li (space group Im-3m), fcc Cu (space group Fm-3m), ω-Ti (space group P6/mmm, lower in r²SCAN+rVV10 than its usual form) and orthorhombic S₈ (space group Fddd).", "Magnetism: no moments survive from a start with parallel spins.", "Band gap (r²SCAN+rVV10): 1.71 eV, indirect, from R to X. The least direct gap is 2.12 eV, at a point near k = (0.17, 0.1, 0). Here k is in the reciprocal axes of the conventional cell."]}, "run_times": {"this_calculation": ["The learned potential PET-MAD, first guess at the structure, which DFT may not use (9 atoms): 12 s on 4 vCPUs (AMD EPYC).", "r²SCAN+rVV10 single point, 2 runs (9 atoms): 17 s (256 k-points) and 18 s (54 k-points, spin-polarised) on 4 vCPUs.", "r²SCAN+rVV10 relaxation (9 atoms, 54 k-points, 5 steps): 12 s on 4 vCPUs (Intel Xeon).", "r²SCAN+rVV10 single point with band energies, 3 runs (9 atoms, 54 k-points): from 13 s (bands at 36 k-points) to 17 s (bands at 42 k-points) on 4 vCPUs, summing to 44 s.", "Together these used 6.9 vCPU-minutes."]}}